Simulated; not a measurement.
{"film": "amorphous In–Ga–Zn oxide (In:Ga:Zn = 1:4:1)", "defect": "one H in an oxygen vacancy", "method": "Plane-wave PAW DFT in VASP 6.6.1, with the potentials In_d, Ga_d_GW, Zn, O and H, at 450 eV, in a periodic amorphous cell of about 72 metal atoms, made self-consistent at the one k-point (¼, ¼, ¼). Each run begins with a rough one in PBEsol, which in a charged cell gives a BRMIX warning, as it starts from neutral atoms. Every run is a single point at a structure that r²SCAN relaxed in our DFT code, in a cell that a learned potential had quenched. A defect's structure is a minimum from a search about one site. It needn't be the lowest there, nor its charge the stable one. The cell has one defect for about 100 O, and a uniform background cancels any charge. Its O are matched to the perfect film's by the least movement, which also names any vacant site, and a distance from the defect is from the nearest of that site and its H. r²SCAN and LAK are meta-GGAs, and HSE06 is a screened hybrid. A shift is a core electron's binding energy, as XPS sees it, less its element's mean in the perfect cell. An initial-state shift has no hole, and is that of the depth of r²SCAN's 1s level, for the metals too. A shift with the hole comes from the cost in total energy of taking an electron from one atom's O 1s, In 3d, Ga 2p or Zn 2p shell and out of the cell, while the valence electrons relax, without spin, and the atoms and the other core electrons are held. That cost less the 1s level's depth is set against its mean over eight O, or two atoms of that metal, drawn at random from the perfect cell, and the difference is added to the initial-state shift. A defect's cell is aligned with the perfect one on the levels of the half of the atoms that lie furthest from the defect. The atoms described are any hydroxyl's O, the nearest metal to any H on metal and, where electrons are trapped, the nearby metal or pair of metals whose spheres gain most s electrons in r²SCAN. Beside an H, those must also match the metals that hold the electrons in our DFT code. If that leaves no O or no metal, the most changed one is added, which is that within 4 Å whose 1s level the defect moves most, up or down. In, Ga and Zn count as bonded to O within 2.65, 2.35 and 2.5 Å, and to H within 2.45, 2.2 and 2.25, and H to O within 1.3.", "film's_making": "The film is modelled by 8 cubic, periodic and stoichiometric cells of 174 atoms, with no surface and no hydrogen of their own. A learned potential cooled each from a melt, at 10 K/ps from 1,900 to 700 K, at no pressure. r²SCAN relaxed the cells to zero pressure, though a cube keeps a shear stress of about 1 GPa, and aged them: it put a vacancy (neutral, and +2) or a proton at each O, or a hydride beside each metal atom, relaxed, undid that and relaxed again, and kept any form that was over 0.04 eV lower with no O–O or metal–metal bond. A wider search can still find lower ones. A sputtered or ALD film isn't made so, and its structure may differ.", "known_errors": "An initial-state shift can have the wrong sign beside a defect: in our first 450 or so defects, r²SCAN's hole added 0.4 to 1.0 eV at a hydroxyl, and took 0.3 to 1.0 eV from a metal with trapped electrons, 0.2 ± 0.1 from a hydride's metal and 0.1 ± 0.2 from an O beside a vacancy. Beside a charged defect that was alone, with no free carriers, the shifts would be roughly 0.2 eV higher for each positive charge and lower for each negative one, which can be 100% of them, and that isn't added. The few drawn atoms leave the zero of the shifts with a hole unsure by about 0.04 eV, or 8% of a shift of 0.5 eV. In five defects' cells, a cutoff of 600 eV or four k-points moved r²SCAN's shifts by at most 0.01 eV, or 2% of their mean size. Between gases, such shifts were within about 5% of those of PySCF with all electrons, though each metal had only two or three gases. No larger cell was tried, and no second code has repeated a film.", "lab_check": "Against hydroxyls' measured O 1s shifts in eight crystalline hydroxides and oxyhydroxides, r²SCAN's were 14% (0.16 eV) off on average, mostly too small, which passes our bar of 25%. LAK's and HSE06's were 12% off. In amorphous InGaZnO₄, ZnGa₂O₄ and ZnAl₂O₄, seven separations of O 1s from a metal's line, less the same in that metal's own oxide, were 92% (0.23 eV) off in r²SCAN, which misses that bar, though the sources themselves scatter by 0.1 to 0.3 eV. The shifts of metal–metal bonds in GaSe and InSe had the right sign and were 33% too small, but are too few for a test. No shift at a vacancy or a hydride was checked.", "series": "XPS shifts: single H atoms in oxygen vacancies in amorphous In–Ga–Zn oxide (In:Ga:Zn = 1:4:1)", "cell": {"name": "cell 3, site 134", "atoms_with_no_defect": "In12 Ga48 Zn12 O102", "side_Å": 12.95, "film's_density_g/cm³": 5.53}, "charge": "−1", "hydrogen_is": "H on metal", "metals_about_the_vacant_site_in_the_perfect_film": "InGaZn", "atoms_within_4_Å_of_the_defect_or_described_below,_by_their_numbers_in_this_cell,_xyz_in_Å": "the vacant site: 0.39 -0.66 0.50; H 173: 0.00 0.00 0.00; Zn 64: -1.59 0.20 0.61; Ga 22: 1.30 0.47 -1.19; In 3: 2.29 -1.78 1.68; O 146: 2.77 -0.49 -0.29; O 166: -0.18 0.85 -2.36; O 132: -0.67 1.77 1.82; O 141: 1.92 0.33 2.51; Ga 25: 0.19 0.56 2.97; O 96: -2.22 -1.58 -0.78; Ga 51: -1.54 -0.58 -2.30; O 73: 1.86 2.14 -0.52; O 77: -0.16 -1.92 -2.24; Zn 62: 0.39 2.94 0.54; O 76: -1.08 -0.77 3.16; O 104: -2.60 0.97 -1.41; Zn 63: -0.97 -2.59 2.55; Ga 27: -1.09 -3.10 -0.91; O 102: -1.16 -3.58 0.89; Ga 17: -1.45 2.21 -2.16; O 149: -3.35 -0.21 1.22; Zn 69: 3.54 1.23 0.37; O 143: -0.82 3.45 -1.01; O 161: 2.61 0.39 -2.64; O 123: 0.60 -4.09 -0.95; O 158: 0.79 -3.47 3.03", "about_this_form": ["A wider search in r²SCAN has since found a lower form at this site and charge.", "In r²SCAN this form's highest filled level lies over the conduction edge or within 0.3 eV of it, so in a larger cell the band may take its electrons.", "Its H is bonded as at charge +1, and metals nearby trap the two further electrons. Except in Ga-rich films with no In, such forms nearly always lie over their site's form at +1 in HSE06, even with the Fermi level at the conduction edge."], "atoms": [{"line": "O 1s of atom 104", "is": "the most changed O within 4 Å", "neighbours_(and_how_many_O_each_metal_has)": "Ga at 1.86 Å (4 O), Ga at 1.86 Å (4 O), Ga at 2.08 Å (5 O), Zn at 2.38 Å (4 O)", "from_the_defect_Å": 3.11, "in_the_perfect_film": "Ga at 1.82 Å (4 O), Ga at 1.83 Å (4 O), Ga at 2.03 Å (5 O)", "moved_from_there_Å": 0.13, "initial-state_shift_in_r²SCAN_eV": 0.48, "of_which_the_change_from_the_perfect_film_eV": 0.41, "shift_with_the_hole_eV": {"r²SCAN": 0.47, "LAK": 0.47, "HSE06": 0.5}}, {"line": "Zn 2p of atom 64", "is": "the nearest metal to an H on metal", "neighbours": "O at 1.91, 2.18, 2.34 and 2.38 Å; H at 1.72 Å; nearest metal Ga at 2.97 Å", "from_the_defect_Å": 1.72, "in_the_perfect_film": "O at 1.91, 1.92, 2.19 and 2.33 Å; nearest metal Ga at 2.87 Å", "moved_from_there_Å": 0.58, "initial-state_shift_in_r²SCAN_eV": 0.89, "of_which_the_change_from_the_perfect_film_eV": 0.4, "shift_with_the_hole_eV": {"r²SCAN": 0.51, "LAK": 0.55, "HSE06": 0.49}}, {"line": "In 3d of atom 3", "is": "a metal with a share of the trapped electrons", "neighbours": "O at 2.25, 2.30, 2.31, 2.40 and 2.64 Å; nearest metal Zn at 3.27 Å", "from_the_defect_Å": 2.5, "in_the_perfect_film": "O at 2.14, 2.19, 2.20, 2.23, 2.23 and 2.44 Å; nearest metal Ga at 3.29 Å", "moved_from_there_Å": 0.15, "s_electrons_gained_in_r²SCAN": 0.3, "initial-state_shift_in_r²SCAN_eV": -0.15, "of_which_the_change_from_the_perfect_film_eV": -0.43, "shift_with_the_hole_eV": {"r²SCAN": -1.4, "LAK": -1.35, "HSE06": -1.63}}], "other_atoms_within_4_Å": {"columns": "the atom (and its neighbours), its distance from the defect in Å, its initial-state shift in r²SCAN, and the change in that from the perfect film, in eV", "rows": ["Ga 22 (4 O and 1 H, was 5 O) 1.82 0.27 0.33", "O 146 (InGa2Zn) 2.51 0.05 0.10", "O 166 (Ga3) 2.52 0.08 0.11", "O 132 (GaZn3, was GaZn2) 2.63 0.30 0.37", "O 141 (InGa2) 2.72 0.03 -0.11", "Ga 25 (4 O) 2.76 -0.02 0.08", "O 96 (Ga3Zn) 2.83 -0.21 -0.05", "Ga 51 (5 O) 2.83 0.12 0.18", "O 73 (InGaZn2) 2.88 -0.02 0.00", "O 77 (Ga3) 2.95 0.05 0.17", "Zn 62 (4 O) 3.01 0.15 0.13", "O 76 (Ga2Zn, was Ga2Zn2) 3.04 0.29 -0.06", "Zn 63 (4 O) 3.13 -0.10 -0.15", "Ga 27 (5 O) 3.19 -0.10 -0.02", "O 102 (InGaZn) 3.33 -0.52 -0.25", "Ga 17 (4 O) 3.41 0.47 0.08", "O 149 (GaZn2) 3.57 -0.38 -0.01", "Zn 69 (4 O) 3.67 -0.04 0.03", "O 143 (Ga2Zn) 3.69 0.33 -0.10", "O 161 (Ga3) 3.73 -0.04 -0.02", "O 123 (InGa2Zn) 3.74 -0.03 -0.14", "O 158 (In2GaZn, was InGaZn) 3.81 -0.28 -0.27"]}, "initial-state_shifts_in_r²SCAN_of_the_cell's_101_O": {"mean_change_from_the_perfect_film_of_the_15_within_4_Å_eV": 0.01, "greatest_eV": {"here": 0.89, "at_the_same_sites_in_the_perfect_film": 0.74}, "number_over_+0.8_eV": {"here": 1, "at_the_same_sites_in_the_perfect_film": 0}}, "rough_addition_to_the_shifts_beside_the_defect_if_it_were_alone,_with_no_background_or_free_carriers,_as_a_point_charge_in_the_film's_calculated_static_permittivity_eV": -0.22, "mean_seconds_for_one_hole_on_16_vCPUs,_with_the_last_two_starting_from_r²SCAN's_orbitals": {"the start in PBEsol": 285, "r²SCAN": 512, "LAK": 555, "HSE06": 2921}, "run_times": ["r²SCAN ground state, with core levels and field gradients, in VASP, 2 runs (174 atoms): 739 to 761 s each on 16 vCPUs (AMD EPYC).", "single points with a core hole in r²SCAN, then LAK, then HSE06, in VASP, 3 runs (174 atoms): 2,903 to 5,169 s each on 16 vCPUs (AMD EPYC, Intel Xeon).", "LAK ground state, with core levels and field gradients, in VASP (174 atoms): 668 s on 16 vCPUs (Intel Xeon).", "HSE06 ground state, with core levels and field gradients, in VASP (174 atoms): 2,884 s on 16 vCPUs (Intel Xeon)."]}